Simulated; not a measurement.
{"property": "formation energy and charge levels of a defect in a 2D semiconductor or insulator", "host": "monolayer MoTe₂ (2H)", "formula": "MoTe2", "defect": "vanadium (V) on a site of Te", "symbol": "V_Te", "series": ["Atoms on a site of Te, in monolayer MoTe₂, with what is put in changing", "Monolayers with V on the site of an anion, with the host changing"], "method": "Plane-wave PAW DFT in our DFT code, on a free-standing monolayer that repeats only in its plane, with no symmetry and no vibrations. r²SCAN+rVV10 made 110 rough relaxations in a cell of 36 sites at one k-point, from different sites, remade bonds, random moves and net spins, and from the lowest neutral shapes among 120 relaxations in a learned potential. The search had no starts from the learned potential PET-MAD. In 3,051 other cases its starts gave a neutral form over 0.1 eV (4% of a typical gap) below the other first starts' in 1.0%, and such a form of another defect in 2.4%. That test covered only neutral states. r²SCAN+rVV10 relaxed the lowest few at each charge in the main cell of 108 sites at Γ, and HSE06, which has no dispersion here, relaxed the lowest few of those, and each charge's shape at the next. r²SCAN+rVV10 also tried HSE06's lowest. rev-vdW-DF2 relaxed only r²SCAN+rVV10's lowest, or failing that HSE06's. Each of these three functionals has its own lattice, which is held. Forces were brought under 0.025 eV/Å. The charges from −2 to +2 were tried. The screened hybrid is a single point on HSE06's structure. It is r²SCAN with a share of exact exchange that follows the sheet's calculated screening, from 5% at short range to 100% at long range. Spin–orbit coupling is only in the values that name it, which are single points with any moment along the normal. Each listed charge's lowest state in the main cell was tested by our DFT code's search for lower electronic states. A charged cell is corrected to a lone defect by our own form of the dielectric-slab correction (after Komsa and others, Phys. Rev. X 4, 031044), with r²SCAN+rVV10's static polarisabilities and the far atoms' potentials. The large cell has 243 sites.", "lab_check_and_known_error": "This kind missed its lab check for levels, sites and ionisation energies, and passed it for the type of doping. The levels were measured by tunnelling in Mo and W dichalcogenides on substrates, while these sheets are free, and are themselves uncertain by 0.1 to 0.35 eV. With spin–orbit shifts added, HSE06's one-electron levels missed 21 measured depths by 0.30 eV on average (14% of the gap, against a mark of 10%), mostly by being shallower, and ordered 87% of clearly different pairs rightly. Its charge transition levels missed 12 by 0.29 eV (15%), the screened hybrid's by 0.27 (14%), and both ordered only 55% rightly. HSE06 had the measured type of doping in 24 of 26 cases, and the site, shape or spin in 10 of 14, some of them measured on thicker crystals, and two hosts' ionisation energies missed by 3% on average. Before doubtful measurements were set aside those were 25 of 29, 10 of 15 and, for three hosts, 6%. No formation energy was checked against a measurement. In r²SCAN+rVV10, and mostly in Mo and W dichalcogenides, a cell about twice as large moved formation energies and levels by 0.02 eV on average (under 1% of the mean energy or gap), though a shallow carrier's can move by 0.2. In that functional VASP repeated 49 formation energies to 0.02 eV on average (0.7% of their mean size), and 99 levels to under 0.01 eV (0.3% of the gap). In 59 cases from across this kind, a search with three times the starts found an HSE06 state that was over 0.1 eV lower (4% of a typical gap) at 10 of 195 charges, by up to 0.85 eV, though at none in a Mo or W dichalcogenide.", "definitions": "A defect counts as named while its guests stay near their sites and no other atom leaves its own by most of a bond. Other defects of the same atoms, such as swaps, weren't searched in full. Charge transition levels are thermodynamic, between the lowest shapes and spins found at each charge, and include the weakly screened energy of charging a sheet in vacuum. Of the band gaps, only the screened hybrid's and G₀W₀'s have that energy too, so a level just beyond another method's edge (a negative depth) can be inside a free sheet's gap. The screened hybrid's depths can be a few tenths of an eV too large, as its gap is mostly wider than G₀W₀'s and lacks spin–orbit coupling. A substrate or a dielectric would narrow the gap, and make donors and acceptors shallower. A carrier spreads over the cell if its mean weight on the outer half of the atoms is over 60% of that on all. A charge that is only such a carrier isn't counted, and a method that doesn't hold a charge has no value for its levels. A defect that is positive at mid-gap acts as a donor, and one that is negative as an acceptor, while a neutral one may still be a deep trap. There two charges are given where a level lies within 0.1 eV, and a neutral defect's spread carrier counts as given up. The screening length is 2π times the in-plane polarisability. One-electron levels are Kohn–Sham eigenvalues above that method's valence band, aligned by the far atoms with no charge correction. They're among the ten bands on either side of the last filled one, less those that spread over the cell. Without spin or spin–orbit coupling each holds two electrons. HSE06's solid reservoirs have r²SCAN+rVV10's cells, which are scaled to its own minimum unless they hold layers, chains or molecules. In a limit that is rich in one of the host's elements, the monolayer sets the other's, and no further compound is considered. A method in which the monolayer is unstable against its elements has no such limits. Heights count from the bent sheet, and nearest atoms are in Å from the defect's middle, with z along the normal. Moments are Hirshfeld's. A small v is a vacancy.", "notes": ["HSE06 suits metals poorly, so its formation energies that rest on metallic vanadium are less sure, though the levels don't rest on that. In HSE06, r²SCAN+rVV10 and rev-vdW-DF2 that metal has a cohesion of about 3.5, 4.9 and 5.6 eV an atom.", "V_Te(+1) is counted, in r²SCAN+rVV10 and the runs that start from it, with a net spin of 0 μB and another shape. There: One V lies 0.28 Å inwards from a site of Te, with 3 Mo at 2.45 Å and 6 Te at 3.42 Å.", "V_Te(+1) has opposed moments in HSE06, which favours them, so it may be a broken-symmetry stand-in for the true spin state. Its largest moment is 2.5 μB there, and 0.0 in r²SCAN+rVV10.", "V_Te(0) has opposed moments in HSE06, which favours them, so it may be a broken-symmetry stand-in for the true spin state. Its largest moment is 2.2 μB there, and 1.8 in r²SCAN+rVV10.", "V_Te(-1) is counted, in r²SCAN+rVV10 and the runs that start from it, with a net spin of 0 μB and another shape. There: One V lies 0.84 Å inwards and 0.74 Å sideways from a site of Te, with 4 Mo at 2.37 (×2), 2.77 and 3.45 Å and 3 Te at 2.74, 2.90 and 2.94 Å.", "V_Te(-1) has opposed moments in HSE06, which favours them, so it may be a broken-symmetry stand-in for the true spin state. Its largest moment is 2.8 μB there, and 0.0 in r²SCAN+rVV10.", "V_Te(-2) has opposed moments in HSE06, which favours them, so it may be a broken-symmetry stand-in for the true spin state. Its largest moment is 2.1 μB there, and 1.4 in r²SCAN+rVV10.", "At the charge +2, HSE06 didn't hold a further hole at the defect."], "host_values": {"lattice_constants_Å": {"HSE06": [3.512], "r²SCAN+rVV10": [3.54], "rev-vdW-DF2": [3.538]}, "bonds_in_HSE06_Å": {"Mo–Te": [2.7]}, "band_gap_eV": {"HSE06": 1.57, "screened hybrid": 1.9, "r²SCAN+rVV10": 1.17, "rev-vdW-DF2": 1.11, "r²SCAN+rVV10 with spin–orbit coupling": 1.04, "G₀W₀ from r²SCAN, on HSE06's structure": 1.67}, "valence_band_from_the_vacuum_eV": {"HSE06": -5.22, "screened hybrid": -5.4, "r²SCAN+rVV10": -5.08, "rev-vdW-DF2": -5.08, "r²SCAN+rVV10 with spin–orbit coupling": -4.95}, "static_screening_length_in_r²SCAN+rVV10_Å": 67.6, "carriers_trapped_by_the_perfect_sheet": {"about": "In the same cells and methods, the sheet with no defect was searched for a pair of holes or of electrons that traps itself, from joined atoms and broken bonds, and in HSE06 for a single carrier, from a few distortions. A positive depth means that they are lower trapped than in the band, and a negative one that the state is metastable. No barrier to trapping was calculated, and none of this was checked against a measurement.", "states": [{"carriers": "an electron", "structure_in_HSE06": "No bond is made or broken. The largest moment is 0.78 μB, on Mo.", "transition": "(0/-1)", "below_the_conduction_band_eV": {"HSE06": -0.06, "screened hybrid": 0.02}}, {"carriers": "two electrons", "structure_in_HSE06": "No bond is made or broken. The largest moment is 0.80 μB, on Mo.", "transition": "(0/-2)", "below_the_conduction_band_eV": {"HSE06": -0.33, "screened hybrid": -0.24}}]}, "formation_energy_eV_per_formula_unit": {"HSE06": -1.0, "r²SCAN+rVV10": -0.66, "rev-vdW-DF2": -0.53}}, "formation_energy_when_neutral_eV": {"from non-magnetic bcc V and solid Te (P3_121)": {"HSE06": 2.42, "r²SCAN+rVV10": 3.04, "rev-vdW-DF2": 3.21, "r²SCAN+rVV10 in the large cell": 3.05}, "on the two limits": "They are lower bounds, since a guest's own compounds with the host's elements may form first, which can raise them by several eV.", "Mo-rich, with V from non-magnetic bcc V": {"HSE06": 1.92, "r²SCAN+rVV10": 2.71, "rev-vdW-DF2": 2.94}, "Te-rich, with V from non-magnetic bcc V": {"HSE06": 2.42, "r²SCAN+rVV10": 3.04, "rev-vdW-DF2": 3.21}}, "charge_with_the_Fermi_level_at_mid_gap": {"HSE06": "0", "screened hybrid": "0", "r²SCAN+rVV10": "0", "rev-vdW-DF2": "0"}, "charges_stable_within_the_gap": {"HSE06": [1, 0, -1], "screened hybrid": [1, 0, -1]}, "charge_transition_levels": [{"transition": "(+1/0)", "caution": "Some of these results are doubtful; see the notes after them.", "from_the_vacuum_eV": {"HSE06": -5.06, "screened hybrid": -5.09, "r²SCAN+rVV10": -4.98, "rev-vdW-DF2": -4.7, "r²SCAN+rVV10 with spin–orbit coupling": -4.95, "r²SCAN+rVV10 in the large cell": -4.97}, "above_the_valence_band_eV": {"HSE06": 0.15, "screened hybrid": 0.31, "r²SCAN+rVV10": 0.1, "rev-vdW-DF2": 0.38, "r²SCAN+rVV10 with spin–orbit coupling": -0.01, "r²SCAN+rVV10 in the large cell": 0.11}, "below_the_conduction_band_eV": {"HSE06": 1.42, "screened hybrid": 1.59, "r²SCAN+rVV10": 1.07, "rev-vdW-DF2": 0.73, "r²SCAN+rVV10 with spin–orbit coupling": 1.05, "r²SCAN+rVV10 in the large cell": 1.07}, "notes_on_the_results": {"caution": ["At the charge +1, r²SCAN+rVV10 has another shape or spin than HSE06, and rev-vdW-DF2 starts from that."]}}, {"transition": "(0/-1)", "caution": "Some of these results are doubtful; see the notes after them.", "from_the_vacuum_eV": {"HSE06": -4.08, "screened hybrid": -3.97, "r²SCAN+rVV10": -4.02, "rev-vdW-DF2": -4.28, "r²SCAN+rVV10 with spin–orbit coupling": -4.0, "r²SCAN+rVV10 in the large cell": -4.04}, "above_the_valence_band_eV": {"HSE06": 1.13, "screened hybrid": 1.43, "r²SCAN+rVV10": 1.06, "rev-vdW-DF2": 0.8, "r²SCAN+rVV10 with spin–orbit coupling": 0.94, "r²SCAN+rVV10 in the large cell": 1.04}, "below_the_conduction_band_eV": {"HSE06": 0.44, "screened hybrid": 0.47, "r²SCAN+rVV10": 0.12, "rev-vdW-DF2": 0.31, "r²SCAN+rVV10 with spin–orbit coupling": 0.1, "r²SCAN+rVV10 in the large cell": 0.14}, "notes_on_the_results": {"caution": ["At the charge -1, r²SCAN+rVV10 has another shape or spin than HSE06, and rev-vdW-DF2 starts from that."]}}, {"transition": "(-1/-2)", "from_the_vacuum_eV": {"HSE06": -3.3, "screened hybrid": -3.36, "r²SCAN+rVV10": -3.49, "rev-vdW-DF2": -3.38, "r²SCAN+rVV10 with spin–orbit coupling": -3.47, "r²SCAN+rVV10 in the large cell": -3.51}, "above_the_valence_band_eV": {"HSE06": 1.91, "screened hybrid": 2.03, "r²SCAN+rVV10": 1.58, "rev-vdW-DF2": 1.7, "r²SCAN+rVV10 with spin–orbit coupling": 1.47, "r²SCAN+rVV10 in the large cell": 1.57}, "below_the_conduction_band_eV": {"HSE06": -0.34, "screened hybrid": -0.13, "r²SCAN+rVV10": -0.41, "rev-vdW-DF2": -0.59, "r²SCAN+rVV10 with spin–orbit coupling": -0.43, "r²SCAN+rVV10 in the large cell": -0.39}, "notes_on_the_results": {"caution": ["In HSE06 and the screened hybrid the perfect sheet's own level for trapped electrons is deeper than this one or within 0.2 eV of it, so in this step the defect holds them little better, if at all. At the charge -1, r²SCAN+rVV10 has another shape or spin than HSE06, and rev-vdW-DF2 starts from that."]}}], "agreement_of_the_methods": "HSE06, r²SCAN+rVV10 and rev-vdW-DF2 agree on the sign of the formation energy from the elements, and span 0.79 eV, or 25% of the largest. HSE06, screened hybrid, r²SCAN+rVV10 and rev-vdW-DF2 agree on its charge at mid-gap. From the vacuum, the 4 functionals' (+1/0) levels span 0.39 eV, or 25% of HSE06's gap. From the vacuum, the 4 functionals' (0/-1) levels span 0.31 eV, or 20% of HSE06's gap. From the vacuum, the 4 functionals' (-1/-2) levels span 0.19 eV, or 12% of HSE06's gap.", "states": [{"charge": 1, "method": "HSE06", "net_spin_μB": 2, "structure": "One V lies 0.07 Å outwards and 0.57 Å sideways from a site of Te, with 3 Mo at 2.63 (×2) and 3.06 Å and 4 Te at 2.92 (×2) and 3.46 (×2) Å.", "largest_moments_μB": ["V 2.46", "Mo -0.64", "Mo -0.64", "Mo 0.44", "Mo 0.20", "Mo 0.11", "Mo 0.11"], "Bader_charges_e": ["V +0.84"], "one_electron_levels_in_the_gap_eV": {"HSE06": ["1.19: up, empty, 58% on Mo, 24% on Te, 17% on V", "1.28: up, empty, 45% on Mo, 31% on V, 24% on Te", "1.54: up, empty, 68% on Mo, 22% on Te, 9% on V", "0.92: down, empty, 62% on Mo, 27% on Te, 11% on V"], "r²SCAN+rVV10 with spin–orbit coupling": ["0.77 (×2): empty", "0.81 (×4): empty"]}, "charge_correction_eV": 0.67, "nearest_atoms": ["V 0.00 0.00 1.77", "Mo -1.19 1.29 -0.19", "Mo 0.52 -1.68 -0.19", "Mo 2.10 1.21 -0.11", "Te -1.21 -2.65 1.73", "Te -2.90 0.27 1.73", "Te 3.88 0.27 1.72", "Te 2.17 3.22 1.72", "Te -1.20 3.24 1.71", "Te 2.21 -2.66 1.71", "Te 0.48 0.28 -2.03", "Mo -3.01 -1.74 -0.07"], "next_states_found": [{"higher_by_eV": {"HSE06": 0.19}, "net_spin_μB": 0, "structure": "One V lies 0.24 Å inwards from a site of Te, with 3 Mo at 2.48 Å and 6 Te at 3.41 Å. Its moments are opposed (a broken-symmetry state), so this isn't a true gap between multiplets."}, {"higher_by_eV": {"HSE06": 0.21}, "net_spin_μB": 4, "structure": "One V lies 0.19 Å outwards and 0.13 Å sideways from a site of Te, with 3 Mo at 2.72, 2.82 and 2.90 Å and 5 Te at 3.25, 3.29, 3.39, 3.44 and 3.46 Å."}]}, {"charge": 0, "method": "HSE06", "net_spin_μB": 1, "structure": "One V lies 0.37 Å inwards from a site of Te, with 3 Mo at 2.58 Å and 7 Te at 3.17, 3.47 (×4) and 3.48 (×2) Å.", "largest_moments_μB": ["V 2.21", "Mo -0.49", "Mo -0.49", "Mo -0.49", "Te 0.07", "Mo 0.06", "Mo 0.06"], "Bader_charges_e": ["V +0.79"], "one_electron_levels_in_the_gap_eV": {"HSE06": ["1.36 (×2): up, empty, 52% on Mo, 25% on Te, 24% on V"], "r²SCAN+rVV10 with spin–orbit coupling": ["0.86: empty", "0.89: empty"]}, "nearest_atoms": ["V 0.00 0.00 1.35", "Mo 0.00 -2.11 -0.14", "Mo 1.83 1.07 -0.13", "Mo -1.83 1.06 -0.13", "Te 0.00 0.01 -1.82", "Te -3.45 0.00 1.75", "Te -1.72 3.00 1.75", "Te 1.73 -2.97 1.75", "Te 3.44 0.00 1.75", "Te 1.72 3.00 1.75", "Te -1.73 -2.97 1.75"], "next_states_found": [{"higher_by_eV": {"HSE06": 0.01}, "net_spin_μB": 1, "structure": "One V lies 0.26 Å sideways from a site of Te, with 3 Mo at 2.64 (×2) and 2.82 Å and 4 Te at 3.17 (×2) and 3.41 (×2) Å. Its moments are opposed (a broken-symmetry state), so this isn't a true gap between multiplets."}, {"higher_by_eV": {"HSE06": 0.22}, "net_spin_μB": 3, "structure": "One V lies 0.25 Å sideways from a site of Te, with 3 Mo at 2.68 (×2) and 2.93 Å and 4 Te at 3.20 (×2) and 3.41 (×2) Å. Its moments are opposed (a broken-symmetry state), so this isn't a true gap between multiplets."}]}, {"charge": -1, "method": "HSE06", "net_spin_μB": 2, "structure": "One V lies 0.15 Å inwards from a site of Te, with 3 Mo at 2.65 and 2.70 (×2) Å and 7 Te at 3.41 (×2), 3.44 (×4) and 3.45 Å.", "largest_moments_μB": ["V 2.77", "Mo -0.67", "Mo -0.52", "Mo -0.52", "Mo 0.33", "Mo 0.33", "Mo 0.18"], "Bader_charges_e": ["V +0.74"], "one_electron_levels_in_the_gap_eV": {"HSE06": ["0.13: up, filled, 70% on Mo, 24% on Te, 5% on V", "0.36: up, filled, 53% on Mo, 25% on V, 22% on Te", "0.11 (×2): down, filled, 60% on Mo, 32% on Te, 8% on V"], "r²SCAN+rVV10 with spin–orbit coupling": ["0.27 (×2): filled", "0.90 (×2): empty", "0.99 (×2): empty"]}, "charge_correction_eV": 0.63, "nearest_atoms": ["V 0.00 0.00 1.56", "Mo 1.75 1.01 -0.15", "Mo 0.01 -2.08 -0.16", "Mo -1.79 1.05 -0.16", "Te 3.41 -0.03 1.72", "Te 1.68 2.97 1.72", "Te -3.43 0.00 1.72", "Te -1.71 -2.97 1.72", "Te -1.71 2.97 1.73", "Te 1.72 -2.97 1.73", "Te -0.02 -0.01 -1.90"], "next_states_found": [{"higher_by_eV": {"HSE06": 0.17}, "net_spin_μB": 0, "structure": "One V lies 0.60 Å inwards and 0.53 Å sideways from a site of Te, with 3 Mo at 2.53 (×2) and 2.82 Å and 3 Te at 2.83 and 3.05 (×2) Å. Its moments are opposed (a broken-symmetry state), so this isn't a true gap between multiplets."}, {"higher_by_eV": {"HSE06": 0.47}, "net_spin_μB": 0, "structure": "One V lies 0.80 Å inwards and 0.71 Å sideways from a site of Te, with 4 Mo at 2.35 (×2), 2.75 and 3.46 Å and 3 Te at 2.76, 2.90 and 2.94 Å."}]}, {"charge": -2, "method": "HSE06", "net_spin_μB": 1, "structure": "One V lies 0.69 Å inwards and 0.71 Å sideways from a site of Te, with 4 Mo at 2.46 (×2), 2.88 and 3.55 Å and 3 Te at 2.81 and 2.91 (×2) Å.", "largest_moments_μB": ["V 2.10", "Mo -0.82", "Mo -0.82", "Mo -0.66", "Mo 0.59", "Mo 0.31", "Mo 0.30"], "Bader_charges_e": ["V +0.81"], "one_electron_levels_in_the_gap_eV": {"HSE06": ["0.50: up, filled, 61% on Mo, 29% on Te, 10% on V", "0.58: up, filled, 56% on Mo, 25% on Te, 19% on V", "0.19: down, filled, 61% on Mo, 33% on Te, 7% on V", "0.28: down, filled, 56% on Mo, 34% on Te, 10% on V", "0.41: down, filled, 62% on Mo, 29% on Te, 10% on V"], "r²SCAN+rVV10 with spin–orbit coupling": ["0.26: filled", "0.32: filled", "0.37: filled", "0.43: filled", "0.57: filled"]}, "charge_correction_eV": 2.56, "nearest_atoms": ["V 0.00 0.00 1.03", "Mo 0.83 -1.97 -0.20", "Mo -1.30 1.70 -0.20", "Mo 2.30 1.33 -0.07", "Te 0.49 0.28 -1.72", "Te -1.06 -2.62 1.72", "Te -2.80 0.40 1.73", "Te 3.98 0.28 1.74", "Te 2.23 3.31 1.74", "Mo -2.93 -1.69 -0.03", "Te -1.17 3.49 1.75", "Te 2.44 -2.75 1.76", "Te -1.17 -2.73 -1.87", "Te -2.96 0.35 -1.87"], "next_states_found": [{"higher_by_eV": {"HSE06": 0.11}, "net_spin_μB": 1, "structure": "One V lies 0.14 Å inwards from a site of Te, with 3 Mo at 2.63 and 2.70 (×2) Å and 7 Te at 3.38 (×2), 3.42 (×3), 3.44 and 3.48 Å. Its moments are opposed (a broken-symmetry state), so this isn't a true gap between multiplets."}, {"higher_by_eV": {"HSE06": 0.21}, "net_spin_μB": 3, "structure": "One V lies 0.24 Å inwards from a site of Te, with 3 Mo at 2.61 Å and 7 Te at 3.39 and 3.43 (×6) Å. Its moments are opposed (a broken-symmetry state), so this isn't a true gap between multiplets."}]}], "lowest_neutral_shapes_of_the_search": [{"method": "r²SCAN+rVV10, roughly, in the small cell", "above_the_lowest_eV": 0.0, "net_spin_μB": 1, "structure": "One V lies 0.53 Å inwards and 0.16 Å sideways from a site of Te, with 3 Mo at 2.53 (×2) and 2.60 Å and 3 Te at 2.97 and 3.37 (×2) Å."}, {"method": "r²SCAN+rVV10, roughly, in the small cell", "above_the_lowest_eV": 0.21, "net_spin_μB": 1, "structure": "One V lies 0.75 Å inwards and 0.57 Å sideways from a site of Te, with 4 Mo at 2.41 (×2), 2.71 and 3.61 Å and 3 Te at 2.75 and 3.06 (×2) Å."}, {"method": "r²SCAN+rVV10, roughly, in the small cell", "above_the_lowest_eV": 0.31, "net_spin_μB": 3, "structure": "One V lies 0.43 Å inwards and 0.74 Å sideways from a site of Te, with 4 Mo at 2.49 (×2), 3.04 and 3.51 Å and 3 Te at 2.90 (×2) and 3.15 Å."}, {"method": "r²SCAN+rVV10, roughly, in the small cell", "above_the_lowest_eV": 0.86, "net_spin_μB": 5, "structure": "One V lies 0.17 Å outwards and 0.11 Å sideways from a site of Te, with 3 Mo at 2.82 (×2) and 2.89 Å and 4 Te at 3.34 (×2) and 3.45 (×2) Å."}], "run_times": ["r²SCAN+rVV10 single point in our DFT code (36 atoms): 14 s on 4 vCPUs (AMD EPYC).", "r²SCAN+rVV10 rough relaxations of the search, up to eight in turn, in our DFT code, 23 runs (36 atoms): 96 to 1,610 s each on 4 vCPUs (AMD EPYC 9755).", "relaxations with a learned potential, and not DFT (36 atoms): 7 s on one shared H100.", "r²SCAN+rVV10 single point in our DFT code, 6 runs (108 atoms): 43 to 272 s each on 16 vCPUs (AMD EPYC, AMD EPYC 9755).", "r²SCAN+rVV10 relaxation in our DFT code, 25 runs (108 atoms): 168 to 1,147 s each on 16 vCPUs (AMD EPYC, AMD EPYC 9755, Intel Xeon 6975P-C, Intel Xeon Platinum 8488C).", "HSE06 single point in our DFT code (108 atoms): 14 s on one H100.", "HSE06 relaxation in our DFT code, 29 runs (108 atoms): 14 to 73 s each on one H100.", "HSE06 search for a lower electronic state in our DFT code, 5 runs (108 atoms): 108 to 297 s each on one H100.", "r²SCAN+rVV10 search for a lower electronic state in our DFT code, 6 runs (108 atoms): 686 to 1,445 s each on 16 vCPUs (AMD EPYC 9755).", "screened hybrid single point in our DFT code (108 atoms): 31 s on one H200.", "screened hybrid single point with a search for a lower electronic state in our DFT code, 4 runs (108 atoms): 141 to 259 s each on one H100.", "rev-vdW-DF2 single point in our DFT code (108 atoms): 26 s on 16 vCPUs (AMD EPYC).", "rev-vdW-DF2 relaxation with a search for a lower electronic state in our DFT code, 4 runs (108 atoms): 148 to 451 s each on 16 vCPUs (AMD EPYC 9755).", "r²SCAN+rVV10 spin–orbit single point in our DFT code (108 atoms): 15 s on one H200.", "r²SCAN+rVV10 spin–orbit single point with a search for a lower electronic state in our DFT code, 4 runs (108 atoms): 26 to 71 s each on one H100.", "r²SCAN+rVV10 single point in our DFT code (243 atoms): 141 s on 32 vCPUs (AMD EPYC).", "r²SCAN+rVV10 relaxation in our DFT code, 4 runs (243 atoms): 28 to 54 s each on one H100."]}